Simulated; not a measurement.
{"material": "amorphous SiO₂/largely crystalline HfO₂ with an oxide layer of 50% In and 50% Zr", "family": "dipole layers between amorphous silica and largely crystalline hafnia", "design": {"dopant": "Zr", "codopant": "In", "share": 50}, "added_cations_1e14_per_cm2": {"In": 3.63, "Zr": 3.63}, "method": "Learned potentials made this structure. NEP89 quenched the two films, and PET-MAD relaxed them, and then, with every mass set to 25 u, melted the middle of the stack at 5000 K, held it at 3200 K for 4.5 ps, cooled it to 1400 K in 9 ps and then to 100 K, and relaxed it. r²SCAN at 500 eV (PAW, Γ point, dipole correction) then relaxed it for up to 12 steps, towards 0.12 eV/Å. Atoms tagged 0 stayed where the potentials put them, and those tagged 2 moved as one body. The undoped stacks' and crystalline oxides' values were calculated beforehand in the DFT code, with the same PAW files. A threshold shift is the vacuum step of a blank, which is the same stack with a layer of HfO₂, less this stack's.", "check_against_measurements": "This method missed its check: for six elements, differences between mean shifts were 0.32 V off, where 0.25 was allowed and predicting no change gives 0.44. That supports a large change's direction, and not its size. The other quantities are unchecked. No measured shift was compared for In. No measured shift was compared for Zr.", "limits": "There is no silicon channel, gate metal or fixed charge, and the layer was put at the interface by hand. The potentials have no explicit long-range electrostatics. PET-MAD's energies favour large dipoles more than r²SCAN's do, so it probably exaggerates differences between layers. The slab's free faces can set its gap. The melt's height is fixed by an assumed volume for each oxide, which the added thickness mostly repeats.", "note": "This is one small glass. Its step scatters from glass to glass by 0.6 to 1.2 V, depending on the layer, so only the mean of many is a prediction. A state's shares are as the DFT code divides it among the atoms, and another division would give other shares.", "zero_of_the_shifts": "The blank only adds HfO₂ to HfO₂, which should shift nothing, yet its vacuum step lies 0.26 ± 0.05 V from that of the stack with no layer, for an unknown cause. So the zero of these shifts is unsure by about that much, and those from the blank were mostly more negative than the measured ones. This layer's mean shift is negative from the blank and positive from the stack with no layer, so the calculation doesn't show which way it moves a threshold.", "threshold_shift_of_all_cells_V": {"mean": -0.121, "standard_error": 0.066, "cells": 128, "mean_from_the_stack_with_no_layer": 0.144}, "r2SCAN": {"vacuum_step_hafnia_less_silica_eV": -1.628, "slab_gap_eV": 3.81, "highest_filled_state_shares": {"Si": 0.02, "O": 0.95, "Hf": 0.01, "In": 0.01, "Zr": 0.01}, "lowest_empty_state_shares": {"Si": 0.04, "O": 0.53, "Hf": 0.05, "In": 0.33, "Zr": 0.06}, "threshold_shift_V": 0.21, "largest_force_left_eV_per_angstrom": 0.109, "dopants": {"In": {"effective_coordination_number": 4.52, "oxygen_bond_angstrom": 2.118, "share_of_its_oxygens_on_Si": 0.5, "share_of_its_oxygens_on_Hf": 0.44}, "Zr": {"effective_coordination_number": 5.49, "oxygen_bond_angstrom": 2.106, "share_of_its_oxygens_on_Si": 0.24, "share_of_its_oxygens_on_Hf": 0.71}}, "Si_O_Si_bridges": 41, "oxygens_on_one_Si": 14, "O_O_bonds": 0}, "structure_from_the_learned_potentials": {"cell_angstrom": [10.5, 10.5, 29.0], "elements": "Si O O Si Si Si Si O O Si Si O Si O O O O O O Si O O Si O O O O Si O Si O Si O O O O O O Si O O O Si O Si O Si Si O Si O Si Si O O Si O O O O O O O Si O Si O O O O O O O O O Hf Hf Hf O O O Hf O Hf O Hf O Hf Hf Hf O O O Hf O O Hf Hf O O Hf Hf O O O Hf O O Hf O O Hf O O O O O Hf Hf O O Hf O O Hf O O Hf Hf O O O O O O O O O O O Hf O O O O O In O Zr O Zr O In O O O In O O In Zr O O Zr O O", "tags": "0001100000110101011101100110010111110111010011111000110111100100101010101212122222122221221121121121212111221112112121221122122221112112112111221111111111111111111111", "positions_angstrom": [[0.76, 0.581, 5.845], [4.452, 4.374, 8.011], [8.65, 3.185, 6.734], [4.031, 3.542, 11.944], [9.535, 4.339, 10.574], [4.683, 7.5, 6.544], [5.706, 1.906, 5.937], [0.191, 9.733, 6.552], [2.17, 0.05, 5.192], [8.631, 1.666, 6.145], [5.988, 7.069, 10.463], [4.375, 7.15, 10.277], [9.533, 9.768, 7.694], [10.178, 7.14, 13.849], [4.379, 6.017, 5.931], [10.233, 3.09, 11.3], [1.183, 1.844, 6.77], [1.848, 0.24, 10.748], [7.929, 4.144, 10.765], [8.141, 0.263, 12.751], [5.341, 3.475, 5.673], [5.721, 10.165, 9.302], [6.764, 4.38, 11.81], [3.704, 10.429, 7.447], [3.813, 7.754, 7.9], [4.439, 10.362, 11.573], [10.072, 5.673, 11.432], [9.352, 4.511, 7.338], [2.787, 3.875, 6.034], [0.988, 4.032, 15.162], [4.206, 8.718, 5.554], [6.779, 4.955, 14.691], [10.324, 9.831, 9.139], [8.091, 5.308, 15.53], [4.311, 3.347, 17.832], [9.742, 0.494, 12.441], [7.197, 1.58, 5.394], [6.347, 8.463, 11.231], [3.159, 4.432, 9.051], [6.181, 5.875, 11.528], [8.646, 0.603, 7.387], [3.534, 4.218, 10.572], [1.56, 3.396, 6.981], [2.054, 3.38, 8.527], [3.111, 7.315, 9.259], [2.478, 3.662, 15.624], [0.458, 6.077, 12.77], [3.284, 0.899, 11.008], [2.015, 8.399, 9.649], [7.62, 7.162, 7.693], [9.89, 1.242, 5.152], [4.726, 0.668, 8.477], [5.89, 9.989, 10.914], [3.241, 2.11, 12.091], [8.622, 8.436, 7.69], [0.944, 9.449, 10.276], [6.977, 6.878, 9.186], [3.882, 1.461, 9.599], [5.622, 3.252, 11.687], [9.582, 4.357, 8.934], [0.354, 4.46, 6.702], [0.314, 8.821, 11.61], [4.675, 0.869, 5.218], [4.265, 4.461, 6.386], [7.94, 1.396, 13.915], [3.661, 10.243, 5.822], [2.43, 5.881, 8.997], [8.454, 5.859, 7.109], [1.893, 6.687, 12.475], [5.608, 1.663, 7.554], [7.084, 0.396, 11.53], [6.298, 7.531, 6.806], [9.282, 6.513, 17.979], [6.526, 1.556, 23.846], [6.078, 10.386, 17.776], [5.088, 1.554, 22.32], [1.499, 10.362, 19.898], [10.343, 5.05, 22.316], [6.2, 10.303, 22.033], [8.971, 5.048, 23.784], [3.674, 6.81, 21.841], [10.338, 1.554, 22.317], [2.995, 6.275, 15.478], [5.085, 8.556, 22.326], [3.672, 10.308, 21.838], [7.673, 10.303, 23.418], [8.932, 3.294, 21.833], [2.42, 7.424, 17.003], [7.676, 6.802, 23.418], [7.676, 3.299, 23.416], [5.944, 6.306, 14.3], [2.713, 8.692, 18.868], [3.714, 8.56, 23.798], [9.522, 1.51, 18.355], [4.522, 4.919, 20.263], [8.926, 6.804, 21.834], [9.928, 8.588, 18.281], [7.012, 9.935, 19.461], [1.274, 8.555, 23.845], [10.131, 5.259, 20.254], [2.423, 6.804, 23.423], [7.399, 3.072, 20.179], [6.209, 3.302, 22.025], [3.206, 0.652, 16.446], [8.114, 8.231, 15.828], [3.762, 2.992, 19.619], [0.959, 3.302, 22.025], [6.532, 5.05, 23.846], [4.053, 4.605, 16.372], [6.018, 10.208, 14.99], [7.401, 4.298, 13.309], [2.425, 3.302, 23.419], [8.095, 8.245, 19.546], [8.393, 1.766, 16.717], [0.952, 6.804, 22.032], [5.237, 9.114, 19.935], [0.95, 10.305, 22.032], [8.45, 6.296, 19.842], [2.421, 10.305, 23.422], [8.966, 8.554, 23.789], [0.287, 5.005, 16.285], [7.965, 0.122, 15.838], [3.716, 1.555, 23.794], [3.681, 3.301, 21.837], [3.061, 6.146, 19.712], [6.201, 6.805, 22.035], [1.279, 5.052, 23.845], [10.337, 8.555, 22.318], [5.092, 5.052, 22.321], [8.631, 10.033, 17.868], [7.983, 1.204, 19.76], [3.89, 6.143, 17.894], [8.922, 10.305, 21.831], [2.126, 4.296, 19.536], [5.513, 2.013, 20.174], [6.526, 8.553, 23.848], [8.969, 3.446, 18.877], [7.051, 5.008, 19.978], [1.274, 1.558, 23.847], [0.204, 1.355, 20.217], [9.411, 6.706, 15.836], [9.955, 10.391, 15.263], [3.72, 5.053, 23.79], [8.966, 1.549, 23.791], [3.92, 8.745, 16.498], [8.2, 9.269, 13.389], [9.709, 2.519, 13.168], [1.401, 6.409, 18.488], [3.939, 9.96, 14.882], [0.341, 2.541, 14.884], [0.108, 9.305, 13.542], [0.486, 8.004, 16.56], [1.172, 0.971, 16.112], [0.566, 4.697, 13.705], [5.719, 4.061, 15.49], [1.926, 9.945, 14.217], [3.687, 6.506, 13.47], [0.608, 10.402, 18.055], [3.078, 1.002, 19.298], [6.563, 8.249, 14.269], [4.151, 10.047, 18.183], [0.638, 2.596, 17.65], [4.463, 8.393, 13.69], [0.335, 4.498, 18.426], [0.194, 8.72, 20.136], [3.849, 4.491, 13.197]]}, "structure_after_r2SCAN": {"cell_angstrom": [10.5, 10.5, 29.0], "elements": "Si O O Si Si Si Si O O Si Si O Si O O O O O O Si O O Si O O O O Si O Si O Si O O O O O O Si O O O Si O Si O Si Si O Si O Si Si O O Si O O O O O O O Si O Si O O O O O O O O O Hf Hf Hf O O O Hf O Hf O Hf O Hf Hf Hf O O O Hf O O Hf Hf O O Hf Hf O O O Hf O O Hf O O Hf O O O O O Hf Hf O O Hf O O Hf O O Hf Hf O O O O O O O O O O O Hf O O O O O In O Zr O Zr O In O O O In O O In Zr O O Zr O O", "tags": "0001100000110101011101100110010111110111010011111000110111100100101010101212122222122221221121121121212111221112112121221122122221112112112111221111111111111111111111", "positions_angstrom": [[0.76, 0.581, 5.845], [4.452, 4.374, 8.011], [8.65, 3.185, 6.734], [3.98, 3.452, 11.903], [9.443, 4.252, 10.535], [4.683, 7.5, 6.544], [5.706, 1.906, 5.937], [0.191, 9.733, 6.552], [2.17, 0.05, 5.192], [8.631, 1.666, 6.145], [5.952, 6.99, 10.43], [4.336, 7.07, 10.26], [9.533, 9.768, 7.694], [10.151, 7.016, 13.714], [4.379, 6.017, 5.931], [10.12, 2.997, 11.26], [1.183, 1.844, 6.77], [1.799, 0.203, 10.736], [7.834, 4.031, 10.637], [8.069, 0.112, 12.647], [5.341, 3.475, 5.673], [5.675, 10.096, 9.256], [6.688, 4.26, 11.698], [3.704, 10.429, 7.447], [3.813, 7.754, 7.9], [4.379, 10.269, 11.532], [9.932, 5.596, 11.37], [9.352, 4.511, 7.338], [2.787, 3.875, 6.034], [0.94, 3.88, 14.978], [4.206, 8.718, 5.554], [6.738, 4.752, 14.606], [10.304, 9.839, 9.131], [8.107, 5.055, 15.37], [4.102, 3.189, 17.605], [9.66, 0.376, 12.365], [7.197, 1.58, 5.394], [6.292, 8.383, 11.198], [3.148, 4.434, 9.044], [6.138, 5.78, 11.481], [8.646, 0.603, 7.387], [3.459, 4.208, 10.581], [1.56, 3.396, 6.981], [2.054, 3.38, 8.527], [3.086, 7.293, 9.232], [2.417, 3.455, 15.417], [0.409, 5.964, 12.633], [3.242, 0.836, 10.986], [2.014, 8.398, 9.61], [7.62, 7.162, 7.693], [9.89, 1.242, 5.152], [4.726, 0.668, 8.477], [5.826, 9.9, 10.861], [3.189, 2.032, 12.077], [8.622, 8.436, 7.69], [0.916, 9.411, 10.244], [6.962, 6.833, 9.169], [3.869, 1.434, 9.605], [5.545, 3.138, 11.557], [9.582, 4.357, 8.934], [0.354, 4.46, 6.702], [0.269, 8.722, 11.531], [4.675, 0.869, 5.218], [4.265, 4.461, 6.386], [7.817, 1.243, 13.804], [3.661, 10.243, 5.822], [2.4, 5.871, 8.949], [8.454, 5.859, 7.109], [1.84, 6.527, 12.25], [5.608, 1.663, 7.554], [7.025, 0.313, 11.435], [6.298, 7.531, 6.806], [9.175, 6.307, 17.77], [6.288, 1.336, 23.612], [5.892, 10.238, 17.675], [4.85, 1.335, 22.086], [1.312, 10.129, 19.704], [10.105, 4.83, 22.082], [5.962, 10.084, 21.799], [8.733, 4.829, 23.55], [3.436, 6.59, 21.607], [10.1, 1.334, 22.083], [2.845, 6.109, 15.271], [4.847, 8.336, 22.092], [3.434, 10.088, 21.604], [7.435, 10.083, 23.184], [8.694, 3.075, 21.599], [2.296, 7.24, 16.815], [7.438, 6.583, 23.184], [7.438, 3.08, 23.182], [5.902, 6.122, 14.296], [2.537, 8.501, 18.705], [3.477, 8.34, 23.564], [9.336, 1.356, 18.203], [4.341, 4.682, 20.035], [8.688, 6.585, 21.599], [9.727, 8.433, 18.043], [6.829, 9.75, 19.329], [1.036, 8.335, 23.611], [9.932, 5.071, 20.039], [2.185, 6.585, 23.188], [7.162, 2.906, 19.939], [5.971, 3.083, 21.791], [3.082, 0.464, 16.281], [8.079, 8.038, 15.713], [3.539, 2.774, 19.37], [0.722, 3.082, 21.791], [6.294, 4.831, 23.612], [3.975, 4.457, 16.136], [5.924, 10.031, 14.889], [7.326, 4.117, 13.19], [2.187, 3.083, 23.185], [7.902, 8.049, 19.297], [8.234, 1.64, 16.547], [0.714, 6.585, 21.798], [5.061, 8.861, 19.757], [0.712, 10.086, 21.798], [8.264, 6.106, 19.594], [2.183, 10.086, 23.188], [8.729, 8.335, 23.554], [0.262, 4.848, 16.114], [7.856, -0.004, 15.683], [3.478, 1.335, 23.56], [3.443, 3.081, 21.603], [2.903, 5.936, 19.497], [5.963, 6.586, 21.8], [1.041, 4.832, 23.611], [10.099, 8.336, 22.084], [4.854, 4.832, 22.087], [8.438, 9.904, 17.713], [7.788, 1.044, 19.593], [3.758, 5.96, 17.682], [8.684, 10.086, 21.597], [1.931, 4.099, 19.352], [5.278, 1.79, 19.946], [6.289, 8.334, 23.614], [8.783, 3.275, 18.688], [6.848, 4.845, 19.745], [1.036, 1.338, 23.613], [0.016, 1.142, 20.016], [9.363, 6.508, 15.657], [9.872, 10.279, 15.155], [3.482, 4.834, 23.556], [8.728, 1.33, 23.557], [3.799, 8.565, 16.338], [8.103, 9.124, 13.289], [9.519, 2.416, 13.086], [1.27, 6.219, 18.288], [3.844, 9.806, 14.731], [0.24, 2.415, 14.723], [0.033, 9.178, 13.462], [0.378, 7.843, 16.372], [1.062, 0.873, 16.011], [0.546, 4.588, 13.549], [5.711, 3.842, 15.423], [1.866, 9.75, 14.041], [3.592, 6.392, 13.296], [0.432, 10.21, 17.868], [2.864, 0.797, 19.091], [6.492, 8.07, 14.194], [3.986, 9.843, 18.028], [0.478, 2.422, 17.485], [4.419, 8.229, 13.556], [0.177, 4.338, 18.234], [-0.024, 8.505, 19.903], [3.88, 4.378, 13.187]]}, "run_times": ["melt and quench of 2 cells with the learned potential PET-MAD, 64 runs (166 atoms): 2,356 to 4,833 s each on 4 vCPUs (AMD EPYC, Intel Xeon).", "r²SCAN relaxation, 128 runs (166 atoms): 92 to 1,070 s each on 16 vCPUs (AMD EPYC, Intel Xeon).", "HSE06 single point, 4 runs (166 atoms): 469 to 972 s each on 16 vCPUs (AMD EPYC, Intel Xeon)."]}